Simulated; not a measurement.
{"formula": "Sr2OsH6", "space_group": "Fm-3m", "property": "elastic stiffness", "method": {"name": "r²SCAN, from the stresses under strains of about 1% with the atoms relaxed, at 0 K", "program": "dft", "known_error": "In our tests of r²SCAN on semiconductors and insulators without moments, the bulk modulus was typically 6% from the measured one (167 crystals), and the shear modulus 4%, mostly too high (57)."}, "notes": ["The constants are the independent ones, in Voigt's notation.", "The first three moduli are a polycrystal's, as Hill's means of Reuss's and Voigt's bounds, and they give the sound speeds and the Debye temperature. The hydrostatic bulk modulus is a single crystal's, in the limit of zero pressure. The minimum conductivity is Cahill's estimate of what vibrations alone would carry in the same solid fully disordered, at high temperature, and isn't the crystal's.", "An elastically stable crystal can still have unstable vibrations.", "The values leave out spin–orbit coupling.", "The remaining notes are on the crystal's structure and ground state.", "The gap in r²SCAN is typically 20 to 30% too narrow, by our tests.", "With spin–orbit coupling a gap in r²SCAN is usually too narrow, so it needn't be nearer the real one than the gap without."], "values": {"bulk_modulus_GPa": 54.2, "shear_modulus_GPa": 34.4, "young_modulus_GPa": 85.1, "poisson_ratio": 0.24, "elastically_stable": true, "elastic_constants_GPa": {"C11": 110, "C12": 26.5, "C44": 30.2}, "density_g_per_cm3": 5.58, "hydrostatic_bulk_modulus_GPa": 54.2, "bulk_modulus_bounds_GPa": [54.2, 54.2], "shear_modulus_bounds_GPa": [33.9, 34.8], "universal_anisotropy_index": 0.12, "bulk_over_shear_modulus": 1.58, "young_moduli_along_x_y_z_GPa": [99.5, 99.5, 99.5], "linear_compressibilities_along_x_y_z_per_TPa": [6.14, 6.14, 6.14], "longitudinal_sound_speed_km_per_s": 4.23, "transverse_sound_speed_km_per_s": 2.48, "mean_sound_speed_km_per_s": 2.75, "debye_temperature_K": 355, "minimum_lattice_thermal_conductivity_W_per_m_K": 0.96}, "structure": {"cell": {"a": 7.617}, "sites": [["Sr", "8c", 0.25, 0.25, 0.25], ["Os", "4a", 0, 0, 0], ["H", "24e", 0.2263, 0, 0]], "relaxed_in": "r²SCAN", "starting_structure": "a calculated one from the Materials Project"}, "ground_state": {"method": "r²SCAN", "program": "dft", "energy_above_hull_meV_per_atom": 0, "magnetic_order": "none"}, "run_times": {"this_property": ["r²SCAN relaxation in a fixed cell for the elastic constants, 3 runs (9 atoms, 6×6×6 k-mesh): from 6 s (1 step) to 11 s (4 steps) on 4 vCPUs, summing to 24 s."]}}